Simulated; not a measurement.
{"formula": "Cs3Cr2I9", "space_group": "P6_3/mmc", "property": "a calculation that gave no result", "of": {"calculation": "the dielectric response"}, "method": {"name": "the dielectric response, for the crystal as relaxed in r²SCAN+U+rVV10 (U = 1 eV on Cr)", "program": "dft"}, "notes": ["Perturbation theory here doesn't take r²SCAN+U+rVV10 with spin. So this calculation moves atoms for the vibrations and the Born charges, and takes the electronic permittivity from HSE06, or failing that from PBEsol. It also repeats the whole in PBEsol, for comparison.", "The remaining notes are on the crystal's structure and ground state.", "In our tests on five chlorides and bromides, the gap in r²SCAN with a U was up to 1.5 eV too narrow.", "With spin–orbit coupling a gap in r²SCAN+U+rVV10 is usually too narrow, so it needn't be nearer the real one than the gap without.", "r²SCAN+U+rVV10 can choose the wrong magnetic order, or give one to a crystal that really has none."], "caution": "The crystal's structure or ground state is in some doubt; see the notes after the results.", "structure": {"cell": {"a": 8.03, "c": 20.145}, "sites": [["Cs", "2b", 0, 0, 0.25], ["Cs", "4f", "1/3", "2/3", 0.0734], ["Cr", "4f", "1/3", "2/3", 0.6615], ["I", "6h", 0.5089, 0.0178, 0.25], ["I", "12k", 0.1713, 0.3426, 0.5882]], "relaxed_in": "r²SCAN+U+rVV10 (U = 1 eV on Cr)", "starting_structure": "a measured one from the Crystallography Open Database"}, "ground_state": {"method": "r²SCAN+U+rVV10", "program": "dft", "energy_above_hull_meV_per_atom": 0, "magnetic_order": "antiferromagnetic"}, "notes_on_the_results": {"notes": ["It was stopped before it finished.", "The remaining notes are on the crystal's structure and ground state.", "The ground state's band edges weren't searched for again with spin–orbit coupling, so its gap with that may be too wide."]}, "run_times": {"this_calculation": ["r²SCAN+U+rVV10 finite-difference Γ-point phonons with their ground state, unfinished (56 atoms, 12 k-points, spin-polarised): 7.7 h on 16 vCPUs (Intel Xeon)."]}}